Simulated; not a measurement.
{"formula": "Na4CdTl3", "space_group": "P-4m2", "property": "plasma frequency and Fermi velocity", "method": {"name": "r²SCAN", "program": "The DFT code and BoltzTraP2 26.3.1", "known_error": "In our tests on 28 metals, its plasma frequencies missed the measured ones by 13% in the median and were mostly too high, most of all in the magnets Fe and FeSn, at 1.7 and 2.6 times the measured."}, "notes": ["BoltzTraP2 interpolated the bands from 105 irreducible k-points. The sums over the Fermi surface are at 300 K, without spin–orbit coupling. The plasma frequency is Drude's, unscreened. All electrons are taken to have one mean free path λ, which isn't calculated. Correlations that make electrons heavier are left out."], "structure": {"cell": {"a": 5.213, "c": 7.506}, "sites": [["Na", "1a", 0, 0, 0], ["Na", "1c", 0.5, 0.5, 0.5], ["Na", "2g", 0, 0.5, 0.2496], ["Cd", "1b", 0.5, 0.5, 0], ["Tl", "1d", 0, 0, 0.5], ["Tl", "2g", 0, 0.5, 0.7563]], "relaxed_in": "r²SCAN", "starting_structure": "a calculated one from the Open Quantum Materials Database"}, "values": {"plasma_frequency_eV": 3.41, "rms_fermi_velocity_1e5_m_per_s": 7.07, "resistivity_times_mean_free_path_1e-16_ohm_m2": 31.7, "lowest_plasma_frequency_eV": 3.02, "highest_plasma_frequency_eV": 3.59, "resistivity_times_mean_free_path_along_best_axis_1e-16_ohm_m2": 28.4, "resistivity_times_mean_free_path_along_worst_axis_1e-16_ohm_m2": 41.5}, "ground_state": {"method": "r²SCAN", "program": "dft", "energy_above_hull_meV_per_atom": 0, "magnetic_order": "none"}, "notes_on_the_results": {"notes": ["The plasma frequency is 3.59 eV in the ab plane and 3.02 along c, with a root mean square of 3.41. On their own k-mesh, these sums have 0.23 states per eV and atom at the Fermi level.", "The resistivity times λ is 28.4 × 10⁻¹⁶ Ω m² in the ab plane and 41.5 along c, with a harmonic mean of 31.7."]}, "run_times": {"this_property": ["r²SCAN single point with band energies, 2 runs (8 atoms, 216 k-points): 19 s (bands at 50 k-points) and 21 s (bands at 105 k-points) on 4 vCPUs (Intel Xeon).", "r²SCAN single point with band energies (8 atoms, 216 k-points, bands at 320 k-points): 14 s on 16 vCPUs (Intel Xeon).", "BoltzTraP2, band interpolation and Boltzmann transport, 2 runs (8 atoms): 6 s (6 bands, 50 irreducible k-points) and 6 s (4 bands, 105 irreducible k-points) on 4 vCPUs (AMD EPYC).", "Together these used 7.2 vCPU-minutes."]}}